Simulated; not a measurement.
{"defect": "Mg in place of Hf", "place": "2.5 Å from the electrode's outer plane at interface 1", "stack": "amorphous HfO₂ and amorphous SiO₂ between TiN(001) electrodes with 1.7 more O per nm²", "series": ["Mg in place of the oxide's cation, in a stack of amorphous HfO₂ and amorphous SiO₂ between TiN(001) electrodes with 1.7 more O per nm², by its depth", "Impurities in place of the oxide's cation at interface 1, in a stack of amorphous HfO₂ and amorphous SiO₂ between TiN(001) electrodes with 1.7 more O per nm², by the element"], "model": "The clean cell has 311 atoms and an area of 116 Å², with sides of 10.8 and 10.8 Å. It repeats the electrode and the oxide with no vacuum, so it's a shorted capacitor with two interfaces, whose outer planes of metal are 23.0 Å apart. The amorphous HfO₂ lies at interface 1 and reaches 12.2 Å from it, and the amorphous SiO₂ at interface 2. The electrode is 5 atomic planes of rock-salt TiN(001). It has r²SCAN's lattice. The oxide has 2 O atoms beyond its formula for each interface. So thin a glass lies partly in layers along the electrodes. The clean stack has fields of its own, which a charged defect feels: its bands fall towards the boundary between the oxides from both sides, by about 1.2 eV through the SiO₂. The learned potential PET-MAD melted the oxide and cooled it over 19 ps to its bulk's density, with springs that kept the electrode whole, the silica fully bonded and the layers from mixing. r²SCAN took the lowest of 3 such stacks, tried 56 local disturbances on it (none of the last round lowered it by over 0.06 eV), and relaxed its atoms and period. It is one model, and a real interface has many structures. A barrier comes from a straight line through the oxide's inner potentials, extended towards the metal, though in a glass they can bend. ", "method": "Plane-wave PAW DFT, with waves that fade out about a cutoff of 510 eV and end at 561, a shifted 2×2×1 k-mesh and 0.2 eV of Gaussian smearing, extrapolated to none. The meta-GGA r²SCAN relaxed all the atoms. The screened hybrid HSE06, the meta-GGA LAK and the GGA PBEsol are single points on its structures. Each functional's last run had a search for lower electronic states, and a free spin unless a note says otherwise. A hybrid gives the oxide the widest gap of these, and is the least suited to the metal. The learned potential PET-MAD relaxed 13 starts at this site. r²SCAN relaxed 4 of the resulting forms. Before r²SCAN's lowest form was chosen, another learned potential relaxed 64 distortions of the best so far, which gave no new form to try. The lattice is the clean stack's. Every formation energy includes r²SCAN's step to a 4×4×1 mesh, which is +0.00 eV. The oxide's band edges are its bulk's in the same functional, lined up by the potential at its inner atoms. A glass's lie in the tails of its bands. The cell is neutral, so any charge on the defect comes from the electrodes, whose Fermi level sets it. Every value is for this cell's 8.6 × 10¹³ defects per cm², with no correction to a lone defect. Inside the oxide that density favours smaller charges, lowers a positive defect's levels and raises a negative one's. No value has vibrations or temperature.", "known_errors": "Against 10 measured barriers for electrons, in stacks with stoichiometric interfaces, HSE06 was 1.34 eV off on average (42% of their size), mostly too low. That failed our check, as it did no better between like cases than predicting no change. Against 8 measured barriers for electrons, in stacks with oxidised interfaces, HSE06 was 0.80 eV off on average (25% of their size), mostly too low. That failed our check, as it did no better between like cases than predicting no change. A defect's shift of the barrier had the measured sign in 9 of 9 cases in HSE06, as a median over sites, though 7 of those medians were under 0.1 eV. No formation energy or size of a shift was checked. Where this model's barriers differ from a real gate's, a defect inside the oxide can take another charge there, and its energy differs by about its charge times that. In r²SCAN, doubling the cell's area (at one k-point) lowered the formation energies of charged defects inside the oxide by 0.07 to 0.21 eV in HfO₂ (four cases, averaging 3.5% of their mean size) and by 0.4 to 0.5 eV in SiO₂ (three, 23%). It moved two in amorphous Al₂O₃ by −0.1 and +0.7 eV, the second of which had rebuilt the small cell's glass, and two at an interface by up to 0.06 eV. A harder search, from other random starts, agreed within 0.02 eV in 22 of 23 sampled cases, and lowered one O vacancy in a glass by 1.4 eV (23%). Both used only PET-MAD. Further starts from another learned potential lowered 5 of 50 cases by over 0.1 eV, by a median of 0.4 eV (19%) and up to 4.8, and the method says whether this case had those. No search annealed, so a lower form can still be missed, above all in a glass.", "conventions": "A formation energy exchanges atoms with hcp Mg and hcp Hf. A solid element has its r²SCAN structure and no spin, and a hybrid's energy for a metal is a doubtful zero. Edges and peaks count from the Fermi level, and the near atoms' places from the defect, with z rising through the oxide from interface 1 to 2. The barrier runs from the Fermi level to the oxide's conduction edge. The bands' shift fades towards a far electrode because the two are shorted. The barrier's shift follows that of the bands back to the nearer interface, and a positive one raises the electrode's effective work function. A peak is one in the density of Kohn–Sham states on the oxide's atoms near the defect, between −5 and +2.8 eV, and isn't a charge transition level. An orbital of both spins that lay wholly on those atoms would count as two states.", "the_site_in_the_clean_stack_in_r²SCAN": [{"atom": "Hf140", "bonds_angstrom": ["O 2.00", "O 2.03", "O 2.13", "O 2.14", "O 2.18", "O 2.18", "N 2.54"], "bader_charge": 2.63}], "formation_energy_eV": {"HSE06": 1.03, "LAK": 0.96, "r²SCAN": 1.15, "PBEsol": 1.4}, "shift_of_that_barrier_eV": {"HSE06": 0.32, "LAK": 0.31, "r²SCAN": 0.3, "PBEsol": 0.26}, "agreement_of_the_functionals": {"formation_energy": "the same sign in all, with a spread of 0.44 eV, or 39% of its mean size", "shift_of_the_barrier": "the same sign in all, with a spread of 0.06 eV, or 20% of its mean size"}, "relaxed_structure": {"r²SCAN": {"bonds_angstrom": {"Mg312": {"O219": 2.0, "O166": 2.02, "O217": 2.06, "O165": 2.14, "O213": 2.15, "N112": 2.47}}, "new_bonds_between_host_atoms_angstrom": {"O154–Hf227": 2.24}, "broken_bonds_angstrom": {"O141–Hf227": 3.29, "Hf149–O198": 2.92, "O203–Hf227": 3.38}, "largest_move_of_a_host_atom_angstrom": {"within 5 Å": 0.76, "beyond": 0.46}, "near_atoms_angstrom": {"Mg312": [0.0, 0.0, 0.0], "O219": [0.56, -1.87, -0.41], "O166": [-1.05, -0.06, 1.72], "O217": [-0.42, 1.99, -0.33], "O165": [-2.05, -0.35, -0.51], "O213": [2.02, 0.68, -0.3], "N112": [0.04, 0.04, -2.47], "O233": [2.07, -0.91, 2.0], "Hf199": [2.4, -1.95, 0.34], "Hf156": [1.28, 2.82, 0.43], "Hf205": [-2.67, 1.65, 0.03], "Hf195": [-2.47, -1.66], "Ti123": [0.45, -2.06, -2.36], "Ti116": [2.05, 0.47, -2.47], "Ti124": [-2.04, -0.41, -2.49], "Ti117": [-0.38, 2.16, -2.46], "O180": [-3.1, 1.78]}}}, "other_minima_without_the_electronic_search": {"r²SCAN": [{"eV_higher": 0.11, "bonded_to": "six O"}]}, "electrons": {"HSE06": {"oxide_edges_nearest_the_defect_in_the_clean_stack_eV": {"valence": -4.2}, "those_edges_as_the_layer_of_defects_shifts_them_eV": {"valence": -3.79, "conduction": 1.77}, "peaks_that_it_adds_in_that_gap": "none found", "bader_electrons_gained_by_the_electrode": -0.9, "bader_charges": {"Mg312": 1.75, "O219": -1.39, "O166": -1.41, "O217": -1.43, "O165": -1.4, "O213": -1.47, "N112": -1.81}, "their_changes_from_the_clean_stack": {"O219": -0.05, "O166": -0.06, "O217": -0.03, "O165": -0.01, "O213": -0.05, "N112": 0.02}, "spin_on_the_near_atoms_muB": 0.0, "shift_of_the_oxide's_bands_eV_by_distance_from_that_interface": {"5 Å": 0.41, "8 Å": 0.31, "11 Å": 0.22, "15 Å": 0.15, "19 Å": 0.06}}, "LAK": {"oxide_edges_nearest_the_defect_in_the_clean_stack_eV": {"valence": -3.5}, "those_edges_as_the_layer_of_defects_shifts_them_eV": {"valence": -3.11, "conduction": 1.47}, "peaks_that_it_adds_in_that_gap": "none found", "bader_electrons_gained_by_the_electrode": -0.89, "bader_charges": {"Mg312": 1.75, "O219": -1.39, "O166": -1.41, "O217": -1.43, "O165": -1.4, "O213": -1.46, "N112": -1.83}, "their_changes_from_the_clean_stack": {"O219": -0.04, "O166": -0.06, "O217": -0.03, "O165": -0.01, "O213": -0.04, "N112": 0.02}, "spin_on_the_near_atoms_muB": 0.0, "shift_of_the_oxide's_bands_eV_by_distance_from_that_interface": {"5 Å": 0.39, "8 Å": 0.3, "11 Å": 0.22, "15 Å": 0.15, "19 Å": 0.06}}, "r²SCAN": {"oxide_edges_nearest_the_defect_in_the_clean_stack_eV": {"valence": -3.36}, "those_edges_as_the_layer_of_defects_shifts_them_eV": {"valence": -2.98, "conduction": 1.47}, "peaks_that_it_adds_in_that_gap": "none found", "bader_electrons_gained_by_the_electrode": -0.86, "bader_charges": {"Mg312": 1.76, "O219": -1.37, "O166": -1.39, "O217": -1.41, "O213": -1.45, "N112": -1.77}, "their_changes_from_the_clean_stack": {"O219": -0.05, "O166": -0.06, "O217": -0.03, "O165": -0.01, "O213": -0.05, "N112": 0.02}, "spin_on_the_near_atoms_muB": 0.0, "shift_of_the_oxide's_bands_eV_by_distance_from_that_interface": {"5 Å": 0.38, "8 Å": 0.29, "11 Å": 0.21, "15 Å": 0.14, "19 Å": 0.05}}, "PBEsol": {"oxide_edges_nearest_the_defect_in_the_clean_stack_eV": {"valence": -2.92}, "those_edges_as_the_layer_of_defects_shifts_them_eV": {"valence": -2.58, "conduction": 1.31}, "peaks_that_it_adds_in_that_gap": "none found", "bader_electrons_gained_by_the_electrode": -0.79, "bader_charges": {"Mg312": 1.73, "O219": -1.31, "O166": -1.33, "O165": -1.33, "O213": -1.39, "N112": -1.68}, "their_changes_from_the_clean_stack": {"O219": -0.05, "O166": -0.06, "O217": -0.04, "O165": -0.01, "O213": -0.05, "N112": 0.01}, "spin_on_the_near_atoms_muB": 0.0, "shift_of_the_oxide's_bands_eV_by_distance_from_that_interface": {"5 Å": 0.34, "8 Å": 0.25, "11 Å": 0.18, "15 Å": 0.12, "19 Å": 0.04}}}, "run_times": ["search of the defect's forms with the learned potential PET-MAD (311 atoms): 252 s on 16 vCPUs (AMD EPYC).", "relaxation with r²SCAN, 6 runs (311 atoms): 142 to 1,481 s each on 16 vCPUs (AMD EPYC, AMD EPYC 9755, AMD EPYC 9R45, Intel Xeon 6975P-C, Intel Xeon Platinum 8259CL).", "single point with r²SCAN, 4 runs (311 atoms): 381 to 2,584 s each on 32 vCPUs (AMD EPYC, AMD EPYC 9755, Intel Xeon).", "relaxations with a learned potential, and not DFT (311 atoms): 14 s on one shared H100.", "single point with HSE06, 2 runs (311 atoms): 330 to 339 s each on one H100.", "run in the DFT code that needed a larger machine (311 atoms): 1,211 s on 60 vCPUs (AMD EPYC).", "single point with LAK, 2 runs (311 atoms): 738 to 2,691 s each on 32 vCPUs (AMD EPYC, AMD EPYC 9755).", "single point with PBEsol, 2 runs (311 atoms): 500 to 740 s each on 32 vCPUs (AMD EPYC)."]}